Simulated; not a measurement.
{"formula": "Rb2KVF6", "space_group": "C2/m", "property": "electric field gradients and quadrupole couplings", "method": {"name": "r²SCAN+U (U = 1 eV on V)", "program": "dft", "known_error": "In our tests on 74 crystals, none a known magnet or with a U, 83 quadrupole couplings lay typically 10% from the measured ones, but small ones can be far off, and in four salts with nearly degenerate d orbitals Fe's Mössbauer splittings were mostly 1.6 to 3 times too large."}, "notes": ["The gradients are for atoms at rest. Vzz is the tensor's principal value of largest size. A coupling is the size of eQVzz/h, for the isotope's tabulated quadrupole moment Q (Stone, IAEA, INDC(NDS)-0833, 2021). A site's number counts its element's sites in the structure's order.", "The gradients are those of the magnetic state, whose order, uneven filling of the orbitals or slight distortion can give a site a gradient or an asymmetry that the structure's symmetry forbids. Where it makes a site's atoms differ, the largest is given. An NQR line leaves out the hyperfine field of that order, which would split it.", "The remaining notes are on the crystal's structure and ground state.", "In our tests on five chlorides and bromides, the gap in r²SCAN with a U was up to 1.5 eV too narrow. We have tested no fluoride, whose gap may be several eV too narrow.", "r²SCAN+U can choose the wrong magnetic order, or give one to a crystal that really has none.", "With a U, an order of the d orbitals can distort a crystal far more than it really does."], "caution": "Some of these results are doubtful; see the notes after them.", "values": {"sites": {"Rb": {"Vzz_1e21_V_per_m2": -1.24, "asymmetry": 0.84, "isotope": "87Rb", "quadrupole_coupling_size_MHz": 4.01, "highest_NQR_line_MHz": 2.23}, "K": {"Vzz_1e21_V_per_m2": -0.66, "asymmetry": 0.79, "isotope": "39K", "quadrupole_coupling_size_MHz": 0.962, "highest_NQR_line_MHz": 0.529}, "V": {"Vzz_1e21_V_per_m2": 8.5, "asymmetry": 0.19, "Vzz_axis": "at 53° to its shortest bond (to F)", "isotope": "51V", "quadrupole_coupling_size_MHz": 10.7, "highest_NQR_line_MHz": 2.28}, "F1": {"Vzz_1e21_V_per_m2": 5.01, "asymmetry": 0.31}, "F2": {"Vzz_1e21_V_per_m2": 4.97, "asymmetry": 0.37}}}, "structure": {"cell": {"a": 10.818, "b": 6.192, "c": 6.372, "beta": 125.36}, "sites": [["Rb", "4i", 0.2466, 0, 0.7453], ["K", "2a", 0, 0, 0], ["V", "2d", 0, 0.5, 0.5], ["F", "4i", 0.2843, 0, 0.2267], ["F", "8j", 0.0316, 0.2786, 0.3181]], "relaxed_in": "r²SCAN+U (U = 1 eV on V)", "starting_structure": "a measured one from the Crystallography Open Database"}, "ground_state": {"method": "r²SCAN+U", "program": "dft", "energy_above_hull_meV_per_atom": 0, "magnetic_order": "ferromagnetic", "kind_of_order_is_decided_in_this_method": false}, "notes_on_the_results": {"notes": ["By Löwdin's projections, V's d orbitals hold 3.09 electrons, and dxy + dx²−y² − (dxz + dyz)/2 − dz² is +0.56, with z along the axis of Vzz. These counts move charge from anions to cations, so they compare only between sites with like neighbours, and to about 0.03 electron. A positive imbalance makes Vzz more positive, but uneven p orbitals, which aren't counted, often outweigh it.", "Where the asymmetry is near 1, Vzz's sign and axis say little.", "The remaining notes are on the crystal's structure and ground state.", "The crystal's relaxation began in space group Fm-3m with 10 atoms in the primitive cell, and didn't keep that symmetry.", "The magnetic order is undecided, since the lowest states are too close to rank with confidence.", "The electrons with a U may settle in several states, and this is the lowest that a search found in this cell."]}, "run_times": {"this_property": ["r²SCAN+U single point with electric field gradients (10 atoms, 6×6×6 k-mesh, spin-polarised): 15 s on 16 vCPUs (AMD EPYC).", "r²SCAN+U single point (10 atoms, 6×6×6 k-mesh, spin-polarised): 18 s on 16 vCPUs (AMD EPYC).", "Together these used 8.8 vCPU-minutes."]}}